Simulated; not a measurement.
{"material": "amorphous Nd₀.₉Si₀.₁O₁.₅₅ on GaN", "family": "amorphous insulators on GaN and silicon carbide", "design": {"channel": "GaN", "host": "Nd", "guest": "Si", "share": 0.1, "nitrogen": 0}, "what": "one periodic stack of amorphous Nd₀.₉Si₀.₁O₁.₅₅ and GaN(0001), with two interfaces", "formula": "Ga120Nd36H18N120O71Si4", "method": "Quenched from the melt with the learned potential PET-MAD, and partly relaxed in r²SCAN (our DFT code) with the channel's inner planes held. The barriers use this stack's line-up, HSE06 edges for the channel, and dielectric-dependent PBE0 edges for the vibrating glass. The channel is two mirrored halves, whose backs are capped with hydrogen and face each other across a gap.", "check_against_measurements": {"summary": "Barriers for holes were compared with 18 photoemission values from three groups, mostly of simple oxides on GaN. A change of insulator within one group's values was 0.63 eV off, against 1.03 eV for predicting no change, but among the metal oxides alone it was hardly better than predicting no change. Barriers for electrons failed the same check (1.6 eV off, no better than no change), and oxynitrides, the interface's own dipole and the other properties are unchecked.", "properties": {"barrier for holes": {"bar": "missed, with an error in a change of 0.63 eV, where 0.5 was allowed and predicting no change gives 1.03", "least_change_taken_as_resolved": "0.65 eV"}}, "failed": {"barrier for electrons": "an error in a change of 1.63 eV, against a bar of 0.50 and 1.60 for predicting no change"}}, "known_limit": "Against 12 measured cases on GaN and SiC, ten of this method's conduction edges were within about 0.8 eV, as often high as low. MgO's was about 3 eV too low, and that of an oxide of Al and Ti 1.5 eV too high. So a change in the barrier for electrons between insulators was no better than predicting none. Where our DFT code holds a lanthanide's 4f shell in the core, it uses pslibrary's PAW files with an added f projector. That projector was set by agreement with VASP, so a repeat in VASP isn't wholly independent.", "caveats": ["The learned potential treated Nd as La. DFT has Nd with its 4f shell in the core, so the edges leave out any 4f levels.", "By our own rule, a cell is partly crystallised if its cations' strongest Bragg peak is over half a perfect crystal's. Glassy ones have 0.15 to 0.4 of it, and some lie between.", "The hybrid's gaps of these glasses can miss those of real films by about 2 eV either way. Silica's is 9.9 eV against a measured 8.9 (Afanas'ev and Stesmans, 2000), and MgO's barriers on GaN are 2.3 eV for holes and 0.1 for electrons, against a measured 1.2 and 2.8 (Supardan and colleagues, 2019)."], "quench_ps": 13.8, "partly_crystallised": false, "strongest_bragg_peak_of_the_cations": 0.378, "barriers_ev": {"electrons": 1.374, "holes": 0.762}, "r2scan_gap_at_one_k_point_ev": 2.264, "largest_force_left_ev_angstrom": 0.036, "structure_from_learned_potential": {"lattice_angstrom": [[9.567, 5.524, 0.0], [-9.567, 5.524, 0.0], [0.0, 0.0, 47.8]], "sites_fractional": [["Ga", 0.9996, 0.5001, 0.5771], ["Ga", 0.1612, 0.822, 0.5888], ["Ga", 0.0045, 0.9937, 0.5864], ["Ga", 0.1566, 0.3191, 0.5847], ["Ga", 0.3295, 0.6506, 0.5882], ["Ga", 0.3318, 0.1605, 0.5882], ["Ga", 0.5037, 0.4966, 0.5892], ["Ga", 0.6652, 0.8335, 0.5908], ["Ga", 0.494, 0.9932, 0.589], ["Ga", 0.6775, 0.3311, 0.5869], ["Ga", 0.8326, 0.6681, 0.5917], ["Ga", 0.8295, 0.1634, 0.5781], ["N", 0.1707, 0.6624, 0.5727], ["N", 0.328, 0.9919, 0.5745], ["N", 0.1679, 0.1592, 0.5723], ["N", 0.3308, 0.486, 0.5738], ["N", 0.4954, 0.826, 0.5753], ["N", 0.5055, 0.3285, 0.5755], ["N", 0.6672, 0.6678, 0.5758], ["N", 0.835, 0.9979, 0.5741], ["N", 0.6602, 0.1579, 0.5724], ["N", 0.8337, 0.5035, 0.573], ["N", 0.9967, 0.8238, 0.5737], ["N", 0.9962, 0.3313, 0.5709], ["Ga", 0.1707, 0.6699, 0.5316], ["Ga", 0.3325, 0.9991, 0.5336], ["Ga", 0.1674, 0.1649, 0.5322], ["Ga", 0.3343, 0.4989, 0.533], ["Ga", 0.5, 0.8328, 0.534], ["Ga", 0.4996, 0.3327, 0.5337], ["Ga", 0.667, 0.667, 0.5342], ["Ga", 0.8332, 0.9963, 0.5322], ["Ga", 0.6629, 0.1652, 0.5315], ["Ga", 0.8305, 0.5014, 0.5318], ["Ga", 0.9993, 0.8308, 0.5333], ["Ga", 0.0013, 0.333, 0.5297], ["N", 0.0, 0.5, 0.5193], ["N", 0.1667, 0.8333, 0.5193], ["N", 0.0, 0.0, 0.5193], ["N", 0.1667, 0.3333, 0.5193], ["N", 0.3333, 0.6667, 0.5193], ["N", 0.3333, 0.1667, 0.5193], ["N", 0.5, 0.5, 0.5193], ["N", 0.6667, 0.8333, 0.5193], ["N", 0.5, 0.0, 0.5193], ["N", 0.6667, 0.3333, 0.5193], ["N", 0.8333, 0.6667, 0.5193], ["N", 0.8333, 0.1667, 0.5193], ["Ga", 0.0, 0.5, 0.4783], ["Ga", 0.1667, 0.8333, 0.4783], ["Ga", 0.0, 0.0, 0.4783], ["Ga", 0.1667, 0.3333, 0.4783], ["Ga", 0.3333, 0.6667, 0.4783], ["Ga", 0.3333, 0.1667, 0.4783], ["Ga", 0.5, 0.5, 0.4783], ["Ga", 0.6667, 0.8333, 0.4783], ["Ga", 0.5, 0.0, 0.4783], ["Ga", 0.6667, 0.3333, 0.4783], ["Ga", 0.8333, 0.6667, 0.4783], ["Ga", 0.8333, 0.1667, 0.4783], ["N", 0.1667, 0.6667, 0.4649], ["N", 0.3333, 1.0, 0.4649], ["N", 0.1667, 0.1667, 0.4649], ["N", 0.3333, 0.5, 0.4649], ["N", 0.5, 0.8333, 0.4649], ["N", 0.5, 0.3333, 0.4649], ["N", 0.6667, 0.6667, 0.4649], ["N", 0.8333, 1.0, 0.4649], ["N", 0.6667, 0.1667, 0.4649], ["N", 0.8333, 0.5, 0.4649], ["N", 0.0, 0.8333, 0.4649], ["N", 1.0, 0.3333, 0.4649], ["Ga", 0.1667, 0.6667, 0.424], ["Ga", 0.3333, 1.0, 0.424], ["Ga", 0.1667, 0.1667, 0.424], ["Ga", 0.3333, 0.5, 0.424], ["Ga", 0.5, 0.8333, 0.424], ["Ga", 0.5, 0.3333, 0.424], ["Ga", 0.6667, 0.6667, 0.424], ["Ga", 0.8333, 1.0, 0.424], ["Ga", 0.6667, 0.1667, 0.424], ["Ga", 0.8333, 0.5, 0.424], ["Ga", 0.0, 0.8333, 0.424], ["Ga", 1.0, 0.3333, 0.424], ["N", 0.0, 0.5, 0.4106], ["N", 0.1667, 0.8333, 0.4106], ["N", 0.0, 0.0, 0.4106], ["N", 0.1667, 0.3333, 0.4106], ["N", 0.3333, 0.6667, 0.4106], ["N", 0.3333, 0.1667, 0.4106], ["N", 0.5, 0.5, 0.4106], ["N", 0.6667, 0.8333, 0.4106], ["N", 0.5, 0.0, 0.4106], ["N", 0.6667, 0.3333, 0.4106], ["N", 0.8333, 0.6667, 0.4106], ["N", 0.8333, 0.1667, 0.4106], ["Ga", 0.0, 0.5, 0.3696], ["Ga", 0.1667, 0.8333, 0.3696], ["Ga", 0.0, 0.0, 0.3696], ["Ga", 0.1667, 0.3333, 0.3696], ["Ga", 0.3333, 0.6667, 0.3696], ["Ga", 0.3333, 0.1667, 0.3696], ["Ga", 0.5, 0.5, 0.3696], ["Ga", 0.6667, 0.8333, 0.3696], ["Ga", 0.5, 0.0, 0.3696], ["Ga", 0.6667, 0.3333, 0.3696], ["Ga", 0.8333, 0.6667, 0.3696], ["Ga", 0.8333, 0.1667, 0.3696], ["N", 0.1667, 0.6667, 0.3563], ["N", 0.3333, 1.0, 0.3563], ["N", 0.1667, 0.1667, 0.3563], ["N", 0.3333, 0.5, 0.3563], ["N", 0.5, 0.8333, 0.3563], ["N", 0.5, 0.3333, 0.3563], ["N", 0.6667, 0.6667, 0.3563], ["N", 0.8333, 1.0, 0.3563], ["N", 0.6667, 0.1667, 0.3563], ["N", 0.8333, 0.5, 0.3563], ["N", 0.0, 0.8333, 0.3563], ["N", 1.0, 0.3333, 0.3563], ["H", 0.3333, 1.0, 0.3349], ["H", 0.1667, 0.1667, 0.3349], ["H", 0.3333, 0.5, 0.3349], ["H", 0.5, 0.8333, 0.3349], ["H", 0.6667, 0.6667, 0.3349], ["H", 0.6667, 0.1667, 0.3349], ["H", 0.8333, 0.5, 0.3349], ["H", 0.0, 0.8333, 0.3349], ["H", 1.0, 0.3333, 0.3349], ["Ga", 0.996, 0.5086, 0.9998], ["Ga", 0.1682, 0.8393, 0.9991], ["Ga", 0.0029, 0.0005, 0.9995], ["Ga", 0.1641, 0.3361, 0.9989], ["Ga", 0.3277, 0.673, 0.9976], ["Ga", 0.3396, 0.1733, 0.9974], ["Ga", 0.4974, 0.5023, 0.0097], ["Ga", 0.6607, 0.832, 0.0008], ["Ga", 0.5013, 0.0019, 0.9983], ["Ga", 0.6706, 0.3353, 0.0016], ["Ga", 0.8245, 0.6631, 0.0007], ["Ga", 0.8374, 0.1708, 0.9988], ["N", 0.1657, 0.6718, 0.0131], ["N", 0.3364, 0.0068, 0.0122], ["N", 0.1699, 0.1708, 0.012], ["N", 0.3302, 0.5053, 0.0124], ["N", 0.495, 0.8337, 0.0129], ["N", 0.5016, 0.3361, 0.014], ["N", 0.6638, 0.6696, 0.0154], ["N", 0.8334, 0.0003, 0.0122], ["N", 0.6682, 0.1662, 0.013], ["N", 0.8308, 0.5025, 0.0148], ["N", 0.9965, 0.8312, 0.0127], ["N", 0.0004, 0.34, 0.0125], ["Ga", 0.1666, 0.6676, 0.054], ["Ga", 0.334, 0.0008, 0.0535], ["Ga", 0.1675, 0.1671, 0.0535], ["Ga", 0.3298, 0.5009, 0.0549], ["Ga", 0.4988, 0.8334, 0.0539], ["Ga", 0.4999, 0.3307, 0.0555], ["Ga", 0.6691, 0.6694, 0.0561], ["Ga", 0.8339, 0.0006, 0.0538], ["Ga", 0.6669, 0.1655, 0.054], ["Ga", 0.8337, 0.5005, 0.055], ["Ga", 0.0003, 0.8332, 0.0539], ["Ga", 0.9994, 0.3341, 0.0538], ["N", 0.0, 0.5, 0.0677], ["N", 0.1667, 0.8333, 0.0677], ["N", 0.0, 0.0, 0.0677], ["N", 0.1667, 0.3333, 0.0677], ["N", 0.3333, 0.6667, 0.0677], ["N", 0.3333, 0.1667, 0.0677], ["N", 0.5, 0.5, 0.0677], ["N", 0.6667, 0.8333, 0.0677], ["N", 0.5, 0.0, 0.0677], ["N", 0.6667, 0.3333, 0.0677], ["N", 0.8333, 0.6667, 0.0677], ["N", 0.8333, 0.1667, 0.0677], ["Ga", 0.0, 0.5, 0.1087], ["Ga", 0.1667, 0.8333, 0.1087], ["Ga", 0.0, 0.0, 0.1087], ["Ga", 0.1667, 0.3333, 0.1087], ["Ga", 0.3333, 0.6667, 0.1087], ["Ga", 0.3333, 0.1667, 0.1087], ["Ga", 0.5, 0.5, 0.1087], ["Ga", 0.6667, 0.8333, 0.1087], ["Ga", 0.5, 0.0, 0.1087], ["Ga", 0.6667, 0.3333, 0.1087], ["Ga", 0.8333, 0.6667, 0.1087], ["Ga", 0.8333, 0.1667, 0.1087], ["N", 0.1667, 0.6667, 0.1221], ["N", 0.3333, 1.0, 0.1221], ["N", 0.1667, 0.1667, 0.1221], ["N", 0.3333, 0.5, 0.1221], ["N", 0.5, 0.8333, 0.1221], ["N", 0.5, 0.3333, 0.1221], ["N", 0.6667, 0.6667, 0.1221], ["N", 0.8333, 1.0, 0.1221], ["N", 0.6667, 0.1667, 0.1221], ["N", 0.8333, 0.5, 0.1221], ["N", 0.0, 0.8333, 0.1221], ["N", 1.0, 0.3333, 0.1221], ["Ga", 0.1667, 0.6667, 0.163], ["Ga", 0.3333, 1.0, 0.163], ["Ga", 0.1667, 0.1667, 0.163], ["Ga", 0.3333, 0.5, 0.163], ["Ga", 0.5, 0.8333, 0.163], ["Ga", 0.5, 0.3333, 0.163], ["Ga", 0.6667, 0.6667, 0.163], ["Ga", 0.8333, 1.0, 0.163], ["Ga", 0.6667, 0.1667, 0.163], ["Ga", 0.8333, 0.5, 0.163], ["Ga", 0.0, 0.8333, 0.163], ["Ga", 1.0, 0.3333, 0.163], ["N", 0.0, 0.5, 0.1764], ["N", 0.1667, 0.8333, 0.1764], ["N", 0.0, 0.0, 0.1764], ["N", 0.1667, 0.3333, 0.1764], ["N", 0.3333, 0.6667, 0.1764], ["N", 0.3333, 0.1667, 0.1764], ["N", 0.5, 0.5, 0.1764], ["N", 0.6667, 0.8333, 0.1764], ["N", 0.5, 0.0, 0.1764], ["N", 0.6667, 0.3333, 0.1764], ["N", 0.8333, 0.6667, 0.1764], ["N", 0.8333, 0.1667, 0.1764], ["Ga", 0.0, 0.5, 0.2173], ["Ga", 0.1667, 0.8333, 0.2173], ["Ga", 0.0, 0.0, 0.2173], ["Ga", 0.1667, 0.3333, 0.2173], ["Ga", 0.3333, 0.6667, 0.2173], ["Ga", 0.3333, 0.1667, 0.2173], ["Ga", 0.5, 0.5, 0.2173], ["Ga", 0.6667, 0.8333, 0.2173], ["Ga", 0.5, 0.0, 0.2173], ["Ga", 0.6667, 0.3333, 0.2173], ["Ga", 0.8333, 0.6667, 0.2173], ["Ga", 0.8333, 0.1667, 0.2173], ["N", 0.1667, 0.6667, 0.2307], ["N", 0.3333, 1.0, 0.2307], ["N", 0.1667, 0.1667, 0.2307], ["N", 0.3333, 0.5, 0.2307], ["N", 0.5, 0.8333, 0.2307], ["N", 0.5, 0.3333, 0.2307], ["N", 0.6667, 0.6667, 0.2307], ["N", 0.8333, 1.0, 0.2307], ["N", 0.6667, 0.1667, 0.2307], ["N", 0.8333, 0.5, 0.2307], ["N", 0.0, 0.8333, 0.2307], ["N", 1.0, 0.3333, 0.2307], ["H", 0.3333, 1.0, 0.2521], ["H", 0.1667, 0.1667, 0.2521], ["H", 0.3333, 0.5, 0.2521], ["H", 0.5, 0.8333, 0.2521], ["H", 0.6667, 0.6667, 0.2521], ["H", 0.6667, 0.1667, 0.2521], ["H", 0.8333, 0.5, 0.2521], ["H", 0.0, 0.8333, 0.2521], ["H", 1.0, 0.3333, 0.2521], ["O", 0.9967, 0.97, 0.6242], ["Nd", 0.5525, 0.8883, 0.8646], ["O", 0.7341, 0.4375, 0.6755], ["Nd", 0.05, 0.0859, 0.7259], ["O", 0.035, 0.5315, 0.6984], ["Nd", 0.2841, 0.366, 0.6483], ["O", 0.5414, 0.0365, 0.8965], ["O", 0.041, 0.2239, 0.8213], ["O", 0.6733, 0.3381, 0.9634], ["O", 0.167, 0.8725, 0.769], ["O", 0.7889, 0.9751, 0.8459], ["O", 0.5238, 0.0889, 0.6946], ["Nd", 0.0986, 0.45, 0.8033], ["O", 0.5472, 0.68, 0.7574], ["O", 0.4941, 0.0104, 0.6272], ["O", 0.0504, 0.638, 0.903], ["Nd", 0.8313, 0.4722, 0.8786], ["Nd", 0.1595, 0.9597, 0.6541], ["O", 0.6413, 0.8046, 0.9626], ["O", 0.3931, 0.8831, 0.7329], ["O", 0.7469, 0.3268, 0.622], ["Si", 0.083, 0.9226, 0.7891], ["O", 0.7775, 0.6437, 0.9632], ["O", 0.7571, 0.5659, 0.8304], ["O", 0.8398, 0.0877, 0.7412], ["Nd", 0.4878, 0.1728, 0.8642], ["O", 0.041, 0.0291, 0.7748], ["O", 0.1152, 0.2297, 0.8879], ["Nd", 0.1139, 0.0348, 0.8627], ["O", 0.6046, 0.1958, 0.7557], ["O", 0.1178, 0.4766, 0.8548], ["O", 0.2521, 0.495, 0.6858], ["O", 0.2746, 0.0344, 0.7132], ["Si", 0.0845, 0.4166, 0.6928], ["Nd", 0.3275, 0.2636, 0.7987], ["Si", 0.3714, 0.964, 0.7061], ["O", 0.177, 0.8593, 0.9606], ["O", 0.6155, 0.3236, 0.9011], ["Nd", 0.8986, 0.0809, 0.6462], ["O", 0.9282, 0.7816, 0.7975], ["Nd", 0.0838, 0.472, 0.9326], ["Nd", 0.4421, 0.7996, 0.6524], ["O", 0.335, 0.2531, 0.8507], ["O", 0.2659, 0.9708, 0.8817], ["O", 0.3734, 0.2168, 0.9593], ["O", 0.7406, 0.2778, 0.847], ["Nd", 0.6836, 0.19, 0.9331], ["O", 0.5629, 0.7513, 0.6868], ["Nd", 0.3501, 0.5034, 0.7328], ["Nd", 0.7013, 0.3468, 0.7994], ["Nd", 0.5479, 0.2253, 0.6521], ["O", 0.5111, 0.9983, 0.9594], ["O", 0.1344, 0.7793, 0.626], ["Nd", 0.7372, 0.6288, 0.7522], ["O", 0.8528, 0.1725, 0.9599], ["O", 0.2867, 0.8491, 0.6817], ["O", 0.1709, 0.3498, 0.9603], ["Nd", 0.3361, 0.8918, 0.9276], ["O", 0.0693, 0.3319, 0.7218], ["O", 0.6539, 0.834, 0.9028], ["O", 0.9826, 0.771, 0.8516], ["O", 0.049, 0.0756, 0.6774], ["Nd", 0.8529, 0.0657, 0.7933], ["O", 0.3077, 0.674, 0.9584], ["O", 0.531, 0.6638, 0.8516], ["O", 0.4842, 0.1648, 0.8127], ["O", 0.8334, 0.8339, 0.727], ["O", 0.5754, 0.5131, 0.718], ["Nd", 0.7616, 0.7552, 0.8708], ["O", 0.1782, 0.0005, 0.8159], ["Nd", 0.4296, 0.9768, 0.783], ["O", 0.5035, 0.488, 0.6277], ["O", 0.8209, 0.6364, 0.6298], ["Nd", 0.6426, 0.5895, 0.6691], ["Nd", 0.4697, 0.6693, 0.9302], ["O", 0.0073, 0.6009, 0.8178], ["Nd", 0.1825, 0.7206, 0.8606], ["O", 0.9546, 0.9207, 0.9022], ["Nd", 0.4877, 0.6907, 0.8037], ["Nd", 0.968, 0.7467, 0.9356], ["Nd", 0.9238, 0.5144, 0.6492], ["Nd", 0.8304, 0.2946, 0.7357], ["O", 0.6078, 0.9283, 0.7846], ["O", 0.0131, 0.9968, 0.9606], ["O", 0.9844, 0.5392, 0.9621], ["Nd", 0.64, 0.8777, 0.7287], ["O", 0.9807, 0.3182, 0.6682], ["O", 0.6753, 0.8716, 0.6283], ["O", 0.4304, 0.3237, 0.6773], ["O", 0.8867, 0.5259, 0.7519], ["O", 0.0845, 0.2619, 0.6199], ["Si", 0.918, 0.6769, 0.8234], ["Nd", 0.5914, 0.4499, 0.9378], ["Nd", 0.8216, 0.9693, 0.9374], ["O", 0.3201, 0.1588, 0.627], ["O", 0.8879, 0.3239, 0.9036], ["Nd", 0.4782, 0.2748, 0.7251], ["O", 0.553, 0.4145, 0.7784], ["O", 0.2292, 0.5898, 0.7626], ["Nd", 0.314, 0.4425, 0.8656], ["O", 0.8792, 0.2879, 0.7835], ["O", 0.3516, 0.7246, 0.8949], ["O", 0.3894, 0.441, 0.9134], ["O", 0.7605, 0.6068, 0.9044], ["Nd", 0.1215, 0.6847, 0.7382], ["O", 0.3776, 0.8091, 0.8265], ["Nd", 0.9254, 0.2217, 0.8629], ["O", 0.2863, 0.2788, 0.7466], ["O", 0.3182, 0.4623, 0.8111], ["O", 0.3114, 0.6092, 0.6254], ["Nd", 0.1961, 0.1976, 0.9336]]}, "structure_after_r2scan": {"lattice_angstrom": [[9.567, 5.524, 0.0], [-9.567, 5.524, 0.0], [0.0, 0.0, 47.8]], "sites_fractional": [["Ga", 0.0008, 0.5013, 0.5786], ["Ga", 0.1613, 0.8237, 0.59], ["Ga", 0.0058, 0.9945, 0.5867], ["Ga", 0.1579, 0.3205, 0.5855], ["Ga", 0.3324, 0.6538, 0.5892], ["Ga", 0.3329, 0.1628, 0.5893], ["Ga", 0.5058, 0.5001, 0.59], ["Ga", 0.6694, 0.84, 0.5913], ["Ga", 0.4955, 0.9967, 0.5899], ["Ga", 0.679, 0.3333, 0.588], ["Ga", 0.8335, 0.6685, 0.5934], ["Ga", 0.8299, 0.1638, 0.5793], ["N", 0.1721, 0.6639, 0.5736], ["N", 0.3287, 0.9941, 0.5751], ["N", 0.1694, 0.1614, 0.5727], ["N", 0.3318, 0.4885, 0.5744], ["N", 0.4976, 0.8293, 0.5758], ["N", 0.5067, 0.3311, 0.576], ["N", 0.6695, 0.6712, 0.5766], ["N", 0.8378, 0.0, 0.5737], ["N", 0.662, 0.1608, 0.5729], ["N", 0.8347, 0.5046, 0.5736], ["N", 0.9965, 0.8238, 0.5742], ["N", 0.9971, 0.3321, 0.5715], ["Ga", 0.1708, 0.67, 0.5324], ["Ga", 0.3323, 0.9993, 0.5341], ["Ga", 0.1677, 0.1652, 0.5326], ["Ga", 0.3344, 0.4992, 0.5335], ["Ga", 0.5002, 0.8332, 0.5344], ["Ga", 0.4998, 0.333, 0.5342], ["Ga", 0.6677, 0.6678, 0.5348], ["Ga", 0.8336, 0.9969, 0.5324], ["Ga", 0.6631, 0.1654, 0.532], ["Ga", 0.8309, 0.5018, 0.5324], ["Ga", 0.999, 0.8305, 0.5338], ["Ga", 0.0012, 0.3332, 0.5304], ["N", 0.0, 0.5, 0.5193], ["N", 0.1667, 0.8333, 0.5193], ["N", 0.0, 0.0, 0.5193], ["N", 0.1667, 0.3333, 0.5193], ["N", 0.3333, 0.6667, 0.5193], ["N", 0.3333, 0.1667, 0.5193], ["N", 0.5, 0.5, 0.5193], ["N", 0.6667, 0.8333, 0.5193], ["N", 0.5, 0.0, 0.5193], ["N", 0.6667, 0.3333, 0.5193], ["N", 0.8333, 0.6667, 0.5193], ["N", 0.8333, 0.1667, 0.5193], ["Ga", 0.0, 0.5, 0.4783], ["Ga", 0.1667, 0.8333, 0.4783], ["Ga", 0.0, 0.0, 0.4783], ["Ga", 0.1667, 0.3333, 0.4783], ["Ga", 0.3333, 0.6667, 0.4783], ["Ga", 0.3333, 0.1667, 0.4783], ["Ga", 0.5, 0.5, 0.4783], ["Ga", 0.6667, 0.8333, 0.4783], ["Ga", 0.5, 0.0, 0.4783], ["Ga", 0.6667, 0.3333, 0.4783], ["Ga", 0.8333, 0.6667, 0.4783], ["Ga", 0.8333, 0.1667, 0.4783], ["N", 0.1667, 0.6667, 0.4649], ["N", 0.3333, 1.0, 0.4649], ["N", 0.1667, 0.1667, 0.4649], ["N", 0.3333, 0.5, 0.4649], ["N", 0.5, 0.8333, 0.4649], ["N", 0.5, 0.3333, 0.4649], ["N", 0.6667, 0.6667, 0.4649], ["N", 0.8333, 1.0, 0.4649], ["N", 0.6667, 0.1667, 0.4649], ["N", 0.8333, 0.5, 0.4649], ["N", 0.0, 0.8333, 0.4649], ["N", 1.0, 0.3333, 0.4649], ["Ga", 0.1667, 0.6667, 0.424], ["Ga", 0.3333, 1.0, 0.424], ["Ga", 0.1667, 0.1667, 0.424], ["Ga", 0.3333, 0.5, 0.424], ["Ga", 0.5, 0.8333, 0.424], ["Ga", 0.5, 0.3333, 0.424], ["Ga", 0.6667, 0.6667, 0.424], ["Ga", 0.8333, 1.0, 0.424], ["Ga", 0.6667, 0.1667, 0.424], ["Ga", 0.8333, 0.5, 0.424], ["Ga", 0.0, 0.8333, 0.424], ["Ga", 1.0, 0.3333, 0.424], ["N", 0.0, 0.5, 0.4106], ["N", 0.1667, 0.8333, 0.4106], ["N", 0.0, 0.0, 0.4106], ["N", 0.1667, 0.3333, 0.4106], ["N", 0.3333, 0.6667, 0.4106], ["N", 0.3333, 0.1667, 0.4106], ["N", 0.5, 0.5, 0.4106], ["N", 0.6667, 0.8333, 0.4106], ["N", 0.5, 0.0, 0.4106], ["N", 0.6667, 0.3333, 0.4106], ["N", 0.8333, 0.6667, 0.4106], ["N", 0.8333, 0.1667, 0.4106], ["Ga", 0.0, 0.5, 0.3696], ["Ga", 0.1667, 0.8333, 0.3696], ["Ga", 0.0, 0.0, 0.3696], ["Ga", 0.1667, 0.3333, 0.3696], ["Ga", 0.3333, 0.6667, 0.3696], ["Ga", 0.3333, 0.1667, 0.3696], ["Ga", 0.5, 0.5, 0.3696], ["Ga", 0.6667, 0.8333, 0.3696], ["Ga", 0.5, 0.0, 0.3696], ["Ga", 0.6667, 0.3333, 0.3696], ["Ga", 0.8333, 0.6667, 0.3696], ["Ga", 0.8333, 0.1667, 0.3696], ["N", 0.1667, 0.6667, 0.3563], ["N", 0.3333, 1.0, 0.3563], ["N", 0.1667, 0.1667, 0.3563], ["N", 0.3333, 0.5, 0.3563], ["N", 0.5, 0.8333, 0.3563], ["N", 0.5, 0.3333, 0.3563], ["N", 0.6667, 0.6667, 0.3563], ["N", 0.8333, 1.0, 0.3563], ["N", 0.6667, 0.1667, 0.3563], ["N", 0.8333, 0.5, 0.3563], ["N", 0.0, 0.8333, 0.3563], ["N", 1.0, 0.3333, 0.3563], ["H", 0.3333, 1.0, 0.3349], ["H", 0.1667, 0.1667, 0.3349], ["H", 0.3333, 0.5, 0.3349], ["H", 0.5, 0.8333, 0.3349], ["H", 0.6667, 0.6667, 0.3349], ["H", 0.6667, 0.1667, 0.3349], ["H", 0.8333, 0.5, 0.3349], ["H", 0.0, 0.8333, 0.3349], ["H", 1.0, 0.3333, 0.3349], ["Ga", 0.9965, 0.5077, 0.9988], ["Ga", 0.1692, 0.8397, 0.9975], ["Ga", 0.0041, 0.0016, 0.9989], ["Ga", 0.1626, 0.3371, 0.9985], ["Ga", 0.3297, 0.6747, 0.9967], ["Ga", 0.3402, 0.1762, 0.9969], ["Ga", 0.4983, 0.5021, 0.0086], ["Ga", 0.6618, 0.8331, 0.0003], ["Ga", 0.5017, 0.0043, 0.9974], ["Ga", 0.6705, 0.3362, 0.0007], ["Ga", 0.8262, 0.664, 0.9992], ["Ga", 0.8354, 0.1677, 0.9986], ["N", 0.1669, 0.6724, 0.0125], ["N", 0.336, 0.0077, 0.0116], ["N", 0.17, 0.1725, 0.0119], ["N", 0.3309, 0.5058, 0.012], ["N", 0.4962, 0.8357, 0.0125], ["N", 0.5024, 0.3365, 0.0142], ["N", 0.6651, 0.6698, 0.0148], ["N", 0.8344, 0.9996, 0.0125], ["N", 0.6684, 0.1672, 0.0129], ["N", 0.8317, 0.5035, 0.0142], ["N", 0.9983, 0.832, 0.0121], ["N", 0.9983, 0.3385, 0.0125], ["Ga", 0.1666, 0.6679, 0.0533], ["Ga", 0.3338, 0.0008, 0.0529], ["Ga", 0.1675, 0.1673, 0.0532], ["Ga", 0.33, 0.5011, 0.0544], ["Ga", 0.4987, 0.8338, 0.0534], ["Ga", 0.5001, 0.331, 0.0551], ["Ga", 0.6692, 0.6693, 0.0555], ["Ga", 0.8341, 0.0005, 0.0536], ["Ga", 0.6668, 0.1657, 0.0536], ["Ga", 0.8337, 0.5007, 0.0543], ["Ga", 0.0004, 0.8331, 0.0533], ["Ga", 0.9989, 0.334, 0.0535], ["N", 0.0, 0.5, 0.0677], ["N", 0.1667, 0.8333, 0.0677], ["N", 0.0, 0.0, 0.0677], ["N", 0.1667, 0.3333, 0.0677], ["N", 0.3333, 0.6667, 0.0677], ["N", 0.3333, 0.1667, 0.0677], ["N", 0.5, 0.5, 0.0677], ["N", 0.6667, 0.8333, 0.0677], ["N", 0.5, 0.0, 0.0677], ["N", 0.6667, 0.3333, 0.0677], ["N", 0.8333, 0.6667, 0.0677], ["N", 0.8333, 0.1667, 0.0677], ["Ga", 0.0, 0.5, 0.1087], ["Ga", 0.1667, 0.8333, 0.1087], ["Ga", 0.0, 0.0, 0.1087], ["Ga", 0.1667, 0.3333, 0.1087], ["Ga", 0.3333, 0.6667, 0.1087], ["Ga", 0.3333, 0.1667, 0.1087], ["Ga", 0.5, 0.5, 0.1087], ["Ga", 0.6667, 0.8333, 0.1087], ["Ga", 0.5, 0.0, 0.1087], ["Ga", 0.6667, 0.3333, 0.1087], ["Ga", 0.8333, 0.6667, 0.1087], ["Ga", 0.8333, 0.1667, 0.1087], ["N", 0.1667, 0.6667, 0.1221], ["N", 0.3333, 1.0, 0.1221], ["N", 0.1667, 0.1667, 0.1221], ["N", 0.3333, 0.5, 0.1221], ["N", 0.5, 0.8333, 0.1221], ["N", 0.5, 0.3333, 0.1221], ["N", 0.6667, 0.6667, 0.1221], ["N", 0.8333, 1.0, 0.1221], ["N", 0.6667, 0.1667, 0.1221], ["N", 0.8333, 0.5, 0.1221], ["N", 0.0, 0.8333, 0.1221], ["N", 1.0, 0.3333, 0.1221], ["Ga", 0.1667, 0.6667, 0.163], ["Ga", 0.3333, 1.0, 0.163], ["Ga", 0.1667, 0.1667, 0.163], ["Ga", 0.3333, 0.5, 0.163], ["Ga", 0.5, 0.8333, 0.163], ["Ga", 0.5, 0.3333, 0.163], ["Ga", 0.6667, 0.6667, 0.163], ["Ga", 0.8333, 1.0, 0.163], ["Ga", 0.6667, 0.1667, 0.163], ["Ga", 0.8333, 0.5, 0.163], ["Ga", 0.0, 0.8333, 0.163], ["Ga", 1.0, 0.3333, 0.163], ["N", 0.0, 0.5, 0.1764], ["N", 0.1667, 0.8333, 0.1764], ["N", 0.0, 0.0, 0.1764], ["N", 0.1667, 0.3333, 0.1764], ["N", 0.3333, 0.6667, 0.1764], ["N", 0.3333, 0.1667, 0.1764], ["N", 0.5, 0.5, 0.1764], ["N", 0.6667, 0.8333, 0.1764], ["N", 0.5, 0.0, 0.1764], ["N", 0.6667, 0.3333, 0.1764], ["N", 0.8333, 0.6667, 0.1764], ["N", 0.8333, 0.1667, 0.1764], ["Ga", 0.0, 0.5, 0.2173], ["Ga", 0.1667, 0.8333, 0.2173], ["Ga", 0.0, 0.0, 0.2173], ["Ga", 0.1667, 0.3333, 0.2173], ["Ga", 0.3333, 0.6667, 0.2173], ["Ga", 0.3333, 0.1667, 0.2173], ["Ga", 0.5, 0.5, 0.2173], ["Ga", 0.6667, 0.8333, 0.2173], ["Ga", 0.5, 0.0, 0.2173], ["Ga", 0.6667, 0.3333, 0.2173], ["Ga", 0.8333, 0.6667, 0.2173], ["Ga", 0.8333, 0.1667, 0.2173], ["N", 0.1667, 0.6667, 0.2307], ["N", 0.3333, 1.0, 0.2307], ["N", 0.1667, 0.1667, 0.2307], ["N", 0.3333, 0.5, 0.2307], ["N", 0.5, 0.8333, 0.2307], ["N", 0.5, 0.3333, 0.2307], ["N", 0.6667, 0.6667, 0.2307], ["N", 0.8333, 1.0, 0.2307], ["N", 0.6667, 0.1667, 0.2307], ["N", 0.8333, 0.5, 0.2307], ["N", 0.0, 0.8333, 0.2307], ["N", 1.0, 0.3333, 0.2307], ["H", 0.3333, 1.0, 0.2521], ["H", 0.1667, 0.1667, 0.2521], ["H", 0.3333, 0.5, 0.2521], ["H", 0.5, 0.8333, 0.2521], ["H", 0.6667, 0.6667, 0.2521], ["H", 0.6667, 0.1667, 0.2521], ["H", 0.8333, 0.5, 0.2521], ["H", 0.0, 0.8333, 0.2521], ["H", 1.0, 0.3333, 0.2521], ["O", 0.006, 0.9803, 0.6244], ["Nd", 0.5652, 0.8882, 0.8647], ["O", 0.7296, 0.4321, 0.6791], ["Nd", 0.0379, 0.0862, 0.7272], ["O", 0.046, 0.542, 0.7025], ["Nd", 0.2907, 0.3856, 0.6487], ["O", 0.5604, 0.0416, 0.8968], ["O", 0.0374, 0.2251, 0.823], ["O", 0.6693, 0.3377, 0.9629], ["O", 0.1788, 0.8867, 0.7703], ["O", 0.7966, 0.9831, 0.8471], ["O", 0.5243, 0.1053, 0.6952], ["Nd", 0.1017, 0.4458, 0.8069], ["O", 0.5454, 0.6785, 0.7588], ["O", 0.4968, 0.0184, 0.6278], ["O", 0.064, 0.6508, 0.9031], ["Nd", 0.8454, 0.4746, 0.8793], ["Nd", 0.1657, 0.9693, 0.6548], ["O", 0.645, 0.807, 0.9623], ["O", 0.3898, 0.8916, 0.7326], ["O", 0.7454, 0.3309, 0.6236], ["Si", 0.0876, 0.9338, 0.7893], ["O", 0.7839, 0.648, 0.9616], ["O", 0.7901, 0.5688, 0.8342], ["O", 0.8346, 0.0905, 0.7413], ["Nd", 0.5053, 0.1752, 0.8643], ["O", 0.0266, 0.0238, 0.7746], ["O", 0.1296, 0.2343, 0.8879], ["Nd", 0.1372, 0.0451, 0.8634], ["O", 0.6036, 0.2103, 0.7563], ["O", 0.1269, 0.4818, 0.8571], ["O", 0.2549, 0.49, 0.6882], ["O", 0.2705, 0.0385, 0.71], ["Si", 0.0877, 0.4219, 0.6954], ["Nd", 0.3552, 0.2804, 0.801], ["Si", 0.3713, 0.9699, 0.705], ["O", 0.179, 0.8583, 0.959], ["O", 0.6282, 0.327, 0.9006], ["Nd", 0.9115, 0.0906, 0.6469], ["O", 0.9396, 0.7853, 0.7988], ["Nd", 0.1008, 0.4912, 0.9308], ["Nd", 0.4585, 0.8136, 0.6525], ["O", 0.3551, 0.2612, 0.8528], ["O", 0.2851, 0.9793, 0.8825], ["O", 0.3738, 0.2312, 0.9597], ["O", 0.758, 0.2849, 0.8478], ["Nd", 0.6924, 0.1962, 0.9329], ["O", 0.5688, 0.7555, 0.6869], ["Nd", 0.3509, 0.4994, 0.7349], ["Nd", 0.7155, 0.3574, 0.8018], ["Nd", 0.5459, 0.2278, 0.6525], ["O", 0.5112, 0.0085, 0.9588], ["O", 0.1317, 0.7848, 0.6271], ["Nd", 0.7328, 0.6249, 0.7542], ["O", 0.8379, 0.1516, 0.9601], ["O", 0.3049, 0.8653, 0.6785], ["O", 0.1583, 0.3505, 0.96], ["Nd", 0.3446, 0.8973, 0.9262], ["O", 0.0702, 0.3333, 0.7241], ["O", 0.6667, 0.832, 0.9018], ["O", 0.0076, 0.7897, 0.8521], ["O", 0.0394, 0.0649, 0.6793], ["Nd", 0.8548, 0.072, 0.7942], ["O", 0.3149, 0.6777, 0.9576], ["O", 0.5461, 0.6717, 0.8501], ["O", 0.4997, 0.1727, 0.8137], ["O", 0.8314, 0.8358, 0.7302], ["O", 0.5721, 0.5101, 0.7203], ["Nd", 0.7779, 0.7628, 0.8693], ["O", 0.183, 0.0239, 0.8154], ["Nd", 0.4462, 0.9953, 0.7817], ["O", 0.5062, 0.496, 0.6284], ["O", 0.8178, 0.6335, 0.6315], ["Nd", 0.6333, 0.5794, 0.6714], ["Nd", 0.4796, 0.6793, 0.9287], ["O", 0.0436, 0.6235, 0.8184], ["Nd", 0.1982, 0.7294, 0.8606], ["O", 0.9672, 0.9267, 0.9017], ["Nd", 0.4759, 0.6911, 0.8037], ["Nd", 0.974, 0.7543, 0.9332], ["Nd", 0.9137, 0.5101, 0.6527], ["Nd", 0.8319, 0.2995, 0.7383], ["O", 0.6112, 0.9329, 0.785], ["O", 0.0188, 0.0027, 0.9601], ["O", 0.9864, 0.5346, 0.9614], ["Nd", 0.6441, 0.8717, 0.7304], ["O", 0.9817, 0.3269, 0.6705], ["O", 0.6879, 0.8992, 0.6278], ["O", 0.436, 0.3381, 0.6771], ["O", 0.8881, 0.5298, 0.7564], ["O", 0.0935, 0.2747, 0.6214], ["Si", 0.9444, 0.6886, 0.8246], ["Nd", 0.6027, 0.4548, 0.9347], ["Nd", 0.8243, 0.9644, 0.9366], ["O", 0.3253, 0.1651, 0.6283], ["O", 0.9014, 0.328, 0.9053], ["Nd", 0.4731, 0.2712, 0.7231], ["O", 0.5764, 0.4455, 0.7861], ["O", 0.2403, 0.5909, 0.7676], ["Nd", 0.3239, 0.445, 0.8656], ["O", 0.8817, 0.2919, 0.7848], ["O", 0.3605, 0.7314, 0.8953], ["O", 0.4006, 0.4546, 0.9149], ["O", 0.7722, 0.6124, 0.9026], ["Nd", 0.1235, 0.6805, 0.7451], ["O", 0.3912, 0.8225, 0.8289], ["Nd", 0.9338, 0.221, 0.8645], ["O", 0.2994, 0.2824, 0.7496], ["O", 0.3188, 0.4607, 0.8145], ["O", 0.3249, 0.6198, 0.6269], ["Nd", 0.1956, 0.207, 0.9342]]}, "definitions": "The barrier for holes is the channel's valence edge less the insulator's, and that for electrons is the insulator's conduction edge less the channel's. By our own rule, the glass's valence edge passes over one filled level for every 20 anions, which in oxides usually puts it 0.2 to 0.7 eV under the highest, and with nitrogen can put it further. Its conduction edge passes over up to as many empty levels that are spread over fewer than ten atoms.", "run_times": ["r²SCAN and HSE06 on the channel's crystal in our DFT code (4 atoms): 11 s on 16 vCPUs (Intel Xeon).", "melt, quench and vibrations of the glass with PET-MAD, 6 runs (97 atoms): 2,297 to 3,322 s each on 4 vCPUs (AMD EPYC).", "r²SCAN relaxation of the glass in our DFT code, 6 runs (97 atoms): 269 to 788 s each on 16 vCPUs (Intel Xeon).", "levels of the glass in our DFT code, once with HSE06 and twice with dielectric-dependent PBE0, 6 runs (97 atoms): 354 to 674 s each on 16 vCPUs (Intel Xeon).", "melt and quench of the insulator on the channel with PET-MAD, 10 runs (279 atoms): 1,305 to 2,362 s each on 16 vCPUs (AMD EPYC).", "r²SCAN relaxation of the stack in our DFT code, 10 runs (369 atoms): 672 to 2,217 s each on 16 vCPUs (Intel Xeon)."]}